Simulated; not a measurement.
{"formula": "PbC10N2H8Br2", "space_group": "C2/m", "property": "relaxed structure and formation energy", "method": {"name": "r²SCAN+rVV10", "program": "our DFT code", "known_error": "On molecular and organic crystals with hydrogen in our tests, none with a Hubbard U, it put 14 formation energies 0.1 eV per atom below their measured enthalpies, and made volumes 5% too small, on average. Its competing phases and elements may have used any of our builds. Put on one zero, their energies agreed within 0.13 meV per atom in nine of ten, but about one magnetic run in fifty ended in another state."}, "notes": ["The values with spin–orbit coupling rest on a further run, with no atom moved. All the others leave it out. In our tests on six compounds, our DFT code and VASP differed by 0.01 eV per atom on average in the coupling's effect on the formation energy.", "The hull is built from a list of measured and predicted phases of these elements, in the same method. Most of those were relaxed by a learned potential and then loosely by DFT, which in a few left the potential's cell as it was.", "Without spin–orbit coupling, which lowers free atoms of Tl, Pb, Bi and Po, the cohesive energy is too high.", "The formation energy leaves out zero-point energy, which matters with so much hydrogen.", "An organic compound can lie far above the hull and still keep, since its bonds change only over high barriers.", "A label such as H1 counts that element's sites, in the structure's order.", "The formation energy is relative to N₂ molecules, H₂ molecules, fcc Pb, graphite and solid Br₂.", "Our list of phases has no other structure of this formula, so none was compared.", "Without spin–orbit coupling, the gap in r²SCAN+rVV10 of a halide of Tl or Pb is typically about 10% too narrow."], "structure": {"cell": {"a": 12.064, "b": 12.419, "c": 4.135, "beta": 97.69}, "sites": [["N", "4g", 0, 0.2146, 0], ["H", "8j", 0.1475, 0.2228, 0.8], ["H", "8j", 0.1551, 0.4202, 0.7921], ["Pb", "2a", 0, 0, 0], ["C", "4g", 0, 0.4405, 0], ["C", "8j", 0.0823, 0.2701, 0.8902], ["C", "8j", 0.0856, 0.3815, 0.8858], ["Br", "4i", 0.1825, 0, 0.5722]], "relaxed_in": "r²SCAN+rVV10", "before_relaxation": {"source": "a measured one from the Crystallography Open Database", "space_group": "C2/m", "cell": {"a": 12.282, "b": 12.407, "c": 4.219, "beta": 95.55}, "sites": [["N", "4g", 0, 0.2143, 0], ["H", "8j", 0.1403, 0.2336, 0.8195], ["H", "8j", 0.1462, 0.4155, 0.829], ["Pb", "2a", 0, 0, 0], ["C", "4g", 0, 0.441, 0], ["C", "8j", 0.0827, 0.271, 0.896], ["C", "8j", 0.0859, 0.3804, 0.897], ["Br", "4i", 0.1749, 0, 0.5508]]}}, "values": {"formation_energy_eV_per_atom": -0.121, "energy_above_hull_meV_per_atom": 192, "cohesive_energy_eV_per_atom": 4.97, "band_gap_eV": 2.31, "gap_is_direct": false, "least_direct_gap_eV": 2.44, "density_g_per_cm3": 2.83, "volume_Å3_per_atom": 13.35, "magnetic_order": "none", "formation_energy_with_spin_orbit_eV_per_atom": -0.108, "band_gap_with_spin_orbit_eV": 2.26, "least_direct_gap_with_spin_orbit_eV": 2.39, "dimensions_of_bonding": 2, "is_polar": false, "nearest_neighbours_Å": {"H–C": 1.08, "N–C": 1.34, "C–C": 1.38, "N–Pb": 2.66, "H–Br": 2.81}, "neighbours": {"N": "2 C at 1.34 Å (118° apart) and 1 Pb at 2.66 Å", "H1 and H2": "1 C at 1.08 to 1.09 Å", "Pb": "2 N at 2.66 Å (180° apart) and 4 Br (2 at 3.00 and 2 at 3.01 Å) [PbN₂Br₄ octahedron, angles 87 to 93°]", "C1": "3 C (2 at 1.40 and 1 at 1.48 Å)", "C2": "1 H at 1.09 Å, 1 N at 1.34 Å and 1 C at 1.38 Å (N–C–C 123°)", "C3": "1 H at 1.08 Å and 2 C at 1.38 and 1.40 Å (C–C–C 120°)", "Br": "2 H at 2.81 Å (bonded to other atoms) and 2 Pb at 3.00 and 3.01 Å (Pb–Br–Pb 87°)"}, "lowest_mixture_of_other_formulas": [{"formula": "NH4Br", "space_group": "P-43m", "share_of_atoms": 0.522, "formation_energy_eV_per_atom": -0.6, "structure_is_from": "the Materials Project"}, {"formula": "C", "share_of_atoms": 0.435}, {"formula": "Pb", "share_of_atoms": 0.043}], "energy_above_that_mixture_meV_per_atom": 192}, "measured": ["Measured at an unlisted temperature: a = 12.282 Å, b = 12.407 Å, c = 4.219 Å and β = 95.55° (Cui et al., Acta Crystallographica C, 2000; COD 2011638). The relaxed volume is 4.0% smaller. In the measured cell, the relaxed fractional coordinates put every atom but H within 0.13 Å of its measured place, and every H within 0.21 Å. A measured place of H is often rough, above all where it was found with X-rays, which hardly see H and put it too near the atom that it is bonded to.", "Measured: volume 13.91 Å³/atom (293 K, diffraction)."], "notes_on_the_results": {"notes": ["DFT reaches this structure both by itself and after a learned potential has taken the relaxation's first steps. No distortion of lower symmetry was looked for, except any that an order of spins or orbitals brings, so the crystal may be unstable against one.", "Through its 2 N and 4 Br, Pb shares edges with 2 Pb. That count leaves out C.", "The strongest bonds, judged by their lengths, form layers, and the shortest contact between those is H–Br at 2.81 Å. Between atoms other than H it is C–Br at 3.65 Å.", "No moments survive from a start with parallel spins.", "The band gap is indirect, from a point near k = (0.76, 0, −0.15) to the zone-boundary point k = (1, 0, −0.5). The least direct gap lies at a point near k = (0.73, 0, −0.19). Here k is in the reciprocal axes of the conventional cell."]}, "run_times": {"relaxation_and_ground_state": ["The learned potential PET-MAD, first guess at the structure, which DFT may not use (23 atoms): 15 s on 4 vCPUs (AMD EPYC).", "Our DFT code, r²SCAN+rVV10 single point, 2 runs (23 atoms, spin-polarised): 5 s (40 k-points) and 8 s (30 k-points) on 16 vCPUs (AMD EPYC).", "Our DFT code, r²SCAN+rVV10 single point (23 atoms, 24 k-points): 12 s on 4 vCPUs (AMD EPYC).", "Our DFT code, r²SCAN+rVV10 relaxation, 3 runs (23 atoms): from 10 s (135 k-points, 2 steps) to 20 s (24 k-points, 11 steps) on 16 vCPUs (AMD EPYC), summing to 44 s.", "Our DFT code, r²SCAN+rVV10 single point with band energies, 3 runs (23 atoms, 40 k-points): from 7 s (bands at 40 k-points) to 14 s (bands at 90 k-points) on 16 vCPUs (AMD EPYC), summing to 28 s.", "Our DFT code, r²SCAN+rVV10+SOC single point with band energies (23 atoms, 24 k-points, bands at 14 k-points): 8 s on 16 vCPUs (AMD EPYC).", "Together these used 27 vCPU-minutes."]}}